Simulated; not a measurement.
{"formula": "WB", "space_group": "I4_1/amd", "property": "phonon-limited electrical resistivity", "method": {"name": "Harmonic phonons and their coupling to the electrons by linear response in PBEsol, with spin–orbit coupling, and then the Boltzmann equation, whose result our own script scales to the converged plasma energy", "program": "dft", "known_error": "In our tests on 16 heavy metals it gave 0.6 to 1.3 times the measured resistivities, and typically 0.85 times."}, "notes": ["The mesh of phonons stands for a supercell 14 Å wide. The electrons' smearing of 0.4 eV, with which the phonons were calculated, can hide a weak charge-density wave. For the sums over the Fermi surface, the phonons and their coupling were interpolated onto a much denser mesh.", "The resistivity that is given without an axis is the inverse of the conductivity's mean over directions, the mean free path is a mean too, and the plasma energy a root mean square.", "In our tests on 19 superconductors, which were without spin–orbit coupling, λ in PBEsol missed the value inferred from experiment by a factor of 1.4 on average.", "It's in PBEsol since the DFT code's linear response in r²SCAN doesn't take spin–orbit coupling."], "caution": "Some of these results are doubtful; see the notes after them.", "values": {"resistivity_300K_microohm_cm": 17, "resistivity_by_axis_300K_microohm_cm": {"a": 15, "c": 21}, "resistivity_rise_300K_percent_per_K": 0.4, "resistivity_77K_microohm_cm": 2.2, "resistivity_of_8nm_wire_along_best_of_three_axes_300K_microohm_cm": 27, "current_weighted_mean_free_path_300K_nm": 7.1, "drude_lifetime_300K_fs": 9.3, "electronic_thermal_conductivity_by_wiedemann_franz_300K_W_per_m_K": 44, "plasma_energy_eV": 5.6, "plasma_energy_by_axis_eV": {"a": 6.0, "c": 4.6}, "root_mean_square_fermi_speed_1e6_m_per_s": 0.64, "states_of_both_spins_at_fermi_level_per_eV_per_atom": 0.3, "electron_phonon_coupling_lambda": 0.46, "transport_electron_phonon_coupling": 0.51, "phonon_energy_below_which_half_of_the_transport_coupling_lies_meV": 19, "phonon_energy_below_which_half_of_the_resistivity_at_77K_lies_meV": 17}, "measured": ["Measured on WB (β, Cmcm): resistivity 86 μΩ cm.", "Measured on WB (β, orthorhombic Bf CrB-type, Cmcm): resistivity 25 μΩ cm."], "structure": {"origin_choice": 2, "cell": {"a": 3.129, "c": 16.891}, "sites": [["W", "8e", 0, 0.25, 0.0719], ["B", "8e", 0, 0.25, 0.2188]], "relaxed_in": "r²SCAN", "starting_structure": "a measured one from the Crystallography Open Database"}, "ground_state": {"method": "r²SCAN", "program": "dft", "energy_above_hull_meV_per_atom": 0, "magnetic_order": "none"}, "notes_on_the_results": {"notes": ["The values aren't for the structure given, but for the one to which it relaxes again in PBEsol without spin–orbit coupling, where its volume is 0.8% smaller.", "In μΩ cm, the resistivity is 1207 times the transport coupling, λ_tr, over the square of the plasma energy in eV, times 0.88 for how fully 300 K excites the phonons, and times 0.97 for the rest: the current favours the states that scatter least, and the bands change within kT of the Fermi level. The rise with temperature and the value at 77 K are by Ziman's formula, which at 77 K lay 10 to 80% above the full Boltzmann equation in our tests.", "The wire is a square one along a, the best of three directions at right angles, whose walls scatter every electron diffusely. Wires in other directions may differ: in our two tests on cubic metals, they gave up to 7% more in NiAl, and about twice as much in ReO₃.", "The mean free path isn't scaled to the converged plasma energy, and its convergence with the mesh for the Fermi surface wasn't checked. With an eighth of the points on the mesh for the Fermi surface, the resistivity comes out 1% lower, and the wire's differs by 2%. The full mesh's density of states is within 3% of the converged one. The phonons' own mesh wasn't refined. The phonons were calculated directly at none of the wavevectors that would double the primitive cell, so an instability there could be missed."]}, "run_times": {"this_property": ["PBEsol single point, 2 runs (8 atoms): 4 s (100 k-points) and 6 s (1,024 k-points) on 4 vCPUs (AMD EPYC).", "PBEsol relaxation (8 atoms, 576 k-points, 6 steps): 9 s on 4 vCPUs (AMD EPYC).", "PBEsol+SOC DFPT electron–phonon coupling with its ground state, Boltzmann resistivity and Eliashberg equations (8 atoms, 200 k-points, 25-point q-mesh, 5,400-point fine k- and q-mesh): 2.6 h on 60 vCPUs (Intel Xeon).", "Together these used 157 vCPU-hours."]}}